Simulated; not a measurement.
{"formula": "Ti3Pt2In3", "space_group": "P-62m", "property": "orbital make-up of the electronic states", "method": {"name": "r²SCAN, with Löwdin's projections of the states", "program": "our DFT code", "known_error": "In our tests on 61 crystals, our DFT code and VASP agreed within 0.05 eV on a centre and 1 point on a share nine times in ten, but another choice of orbitals often changes a share by 10 to 60% of itself, and typically moves a centre by 0.1 eV, or by 0.3 for an early metal's d and 0.7 for a metal's p."}, "notes": ["Our DFT code projects the states on free atoms' orbitals, made orthogonal by Löwdin's method, and our own script averages over energy, so counts and shares are approximate.", "A shell's centre is the mean energy of the middle 80% of its filled states, over all its element's atoms, and its marks are the means around their 10% and 90% points. Its count includes its share of the bonds, so a formally empty shell has one too.", "Energies are from the Fermi level, and states are counted down to −12 eV, or −17 for Ti 3d, In 5s and In 5p. A shell may have gaps between its marks, so its centre is a mean and needn't be a level. Weight in a distant band can pull a mark far out, and the centre too.", "Densities of states are of both spins, and are converged to about 5%, except beside narrow peaks and in dips. Those at the Fermi level are averaged over about 0.1 eV, so beside a steep edge they take in its tail.", "The rest of the states lies in shells that aren't named, such as most elements' outer s, or in no orbital, as between the atoms. Most metals' empty p shells aren't projected on, so their neighbours' counts and shares take in part of that weight.", "These states are calculated without spin–orbit coupling, which would split In 5p and Pt 5d.", "The remaining notes are on the crystal's structure and ground state.", "r²SCAN can give a metal moments that are too large, or that the real one lacks, and can choose the wrong order."], "caution": "The crystal's structure or ground state is in some doubt; see the notes after the results.", "structure": {"cell": {"a": 7.422, "c": 3.034}, "sites": [["Ti", "3f", 0.4076, 0, 0], ["Pt", "2d", "1/3", "2/3", 0.5], ["In", "3g", 0.7628, 0, 0.5]], "relaxed_in": "r²SCAN", "starting_structure": "a calculated one from the Alexandria database"}, "values": {"filled_shells": {"Ti 3d": {"electrons_per_atom": 2.9, "centre_eV": -2.07, "lower_mark_eV": -5.2, "upper_mark_eV": -0.3}, "Pt 5d": {"electrons_per_atom": 8.9, "centre_eV": -4.17, "lower_mark_eV": -5.4, "upper_mark_eV": -2.5}, "In 5s": {"electrons_per_atom": 1.1, "centre_eV": -6.27, "lower_mark_eV": -9.1, "upper_mark_eV": -2.3}, "In 5p": {"electrons_per_atom": 2.4, "centre_eV": -3.43, "lower_mark_eV": -7.4, "upper_mark_eV": -0.8}}, "states_at_the_fermi_level_per_eV_per_atom": 0.34, "mean_states_per_eV_per_atom_in_ranges_from_the_fermi_level": {"−1.5 to 0 eV": 0.61, "−0.3 to 0 eV": 0.47, "0 to 0.3 eV": 0.42, "0 to 1.5 eV": 1.08}, "shares_at_the_fermi_level_percent": {"Ti 3d": 59, "Pt 5d": 19, "In 5p": 10, "In 5s": 3, "the rest": 8}, "states_at_the_fermi_level_per_eV_per_atom_of_its_element": {"Ti 3d": 0.53, "Pt 5d": 0.26, "In 5s": 0.03, "In 5p": 0.091}}, "ground_state": {"method": "r²SCAN", "program": "our DFT code", "energy_above_hull_meV_per_atom": 0, "magnetic_order": "ferrimagnetic", "kind_of_order_is_decided_in_this_method": false}, "notes_on_the_results": {"notes": ["Within 1.5 eV of the Fermi level the density of states, per eV and atom and averaged over about 0.1 eV, is highest (1.59) at +1.25 eV. Within 1.5 eV of the Fermi level it is lowest (0.33) at +0.05 eV.", "The remaining notes are on the crystal's structure and ground state.", "The magnetic order is undecided, since most of the net moment is that of Ti spins, alone or in chains or layers, on which the other spins' couplings largely cancel, and no order was obtained that differs only in that these alternate."]}, "run_times": {"this_property": ["Our DFT code, r²SCAN single point with density of states (8 atoms, 432 k-points, 2,200-point k-mesh for the density of states, spin-polarised): 94 s on 16 vCPUs (AMD EPYC)."]}}